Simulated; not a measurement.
{"formula": "Fe2O(CO3)2", "space_group": "C2/c", "property": "magnetic ordering temperature, exchange couplings and magnons", "method": {"name": "r²SCAN+U+rVV10 (U = 2.5 eV on Fe) fit to collinear orders' energies, with a classical Monte Carlo", "program": "The DFT code and UppASD 6.0.2", "known_error": "On oxides and fluorides with a U it was mostly too low, and came within a quarter of the measured ordering temperature for 7 of 9 in our first test but only 1 of 11 in a second, where it gave 0.1 to 2 times the measured one, and it was far too high for a ferromagnetic iodide."}, "notes": ["These values belong to the calculated collinear order, which may well not be the real one, and another order would have others.", "The couplings are from the energies of collinear orders, with the relaxed crystal held. 13 runs were made, in cells of up to 44 atoms. The k-meshes have 20 to 40 points.", "The model leaves out anisotropy, which can hold a collinear order against a small gain.", "The Curie–Weiss temperature is much rougher than an ordering temperature, and can have the wrong sign where couplings compete.", "A coupling's neighbours are the number of such pairs that an atom of its first site has, on average.", "With the same couplings, quantum spins S would have mean-field and Curie–Weiss temperatures (S + 1)/S times as large as these classical ones.", "With a U the couplings and magnons may still be too strong. Classical spins order too low, which can hide that in the temperature.", "The remaining notes are on the crystal's structure and ground state.", "In our tests on oxides, the gap in r²SCAN with a U missed measured ones by 0.5 eV on average, and was about as often too wide as too narrow.", "r²SCAN+U+rVV10 can choose the wrong magnetic order, or give one to a crystal that really has none."], "caution": "Some of these results are doubtful; see the notes after them.", "values": {"neel_temperature_K": null, "mean_field_temperature_K": null, "curie_weiss_temperature_K": -781, "model_keeps_the_order": false, "magnon_bandwidth_meV": null, "mean_spins_with_what_they_induce_μB": {"Fe": 5.0}, "chief_couplings": [{"pair": "Fe–Fe", "distance_Å": 3.43, "neighbours": 1, "spins": "opposed", "J_meV": -190.3}, {"pair": "Fe–Fe", "distance_Å": 3.43, "neighbours": 1, "spins": "opposed", "J_meV": -2.1}, {"pair": "Fe–Fe", "distance_Å": 4.54, "neighbours": 1, "spins": "opposed", "J_meV": -1.3}, {"pair": "Fe–Fe", "distance_Å": 4.86, "neighbours": 2, "spins": "parallel", "J_meV": -1.6}, {"pair": "Fe–Fe", "distance_Å": 4.95, "neighbours": 2, "spins": "parallel", "J_meV": -1.6}, {"pair": "Fe–Fe", "distance_Å": 5.14, "neighbours": 1, "spins": "opposed", "J_meV": -2.0}]}, "structure": {"cell": {"a": 4.856, "b": 8.625, "c": 12.906, "beta": 92.19}, "sites": [["Fe", "8f", -0.0499, 0.0861, 0.1179], ["C", "8f", 0.0664, 0.2387, 0.9052], ["O", "4e", 0, 0.0315, 0.25], ["O", "8f", 0.0607, 0.1175, 0.5592], ["O", "8f", 0.0593, 0.365, 0.6124], ["O", "8f", 0.1759, 0.2731, 0.1093]], "relaxed_in": "r²SCAN+U+rVV10 (U = 2.5 eV on Fe)", "starting_structure": "a calculated one from the Materials Project"}, "ground_state": {"method": "r²SCAN+U+rVV10", "program": "dft", "energy_above_hull_meV_per_atom": 85, "magnetic_order": "antiferromagnetic"}, "notes_on_the_results": {"notes": ["They are fitted to E = −Σ J e·e over pairs of unit vectors, so a positive J favours parallel spins. There are 7 couplings, out to 5.1 Å, which take in those of longer bonds. Of the couplings, 1 is too small to tell from none, and taken as none. The fit misses the energies by 0.74 meV per spin, where those energies span 200 meV per spin.", "All of one atom's couplings add up to: Fe +189 meV. In such a sum each counts as positive where it favours this order. In the model, parallel spins lie 196 meV per spin above this order, with the structure held.", "Cooled in UppASD, the model ends in a spiral or canted state, 3.2 meV per spin below this order. That gain is 3.3% of the cooled state's energy. In that state the Fe–Fe pairs at 3.43 Å that are opposed in this order have a mean cosine of −0.98, and the Fe–Fe pairs at 4.86 Å that are parallel in this order have a mean cosine of −1.00.", "In a classical Monte Carlo (UppASD) it is disordered even at a twenty-fifth of the 757 K of mean field, so no ordering temperature or magnons are given. Its couplings of over a twentieth of the strongest join the spins only into small groups.", "The remaining notes are on the crystal's structure and ground state.", "The crystal's relaxation moved far from the starting structure.", "The crystal's strongest bonds, judged by their lengths, formed layers before its relaxation, and now form a three-dimensional network.", "A non-collinear magnetic order, of which none was calculated, is likely to be lower."]}, "run_times": {"this_property": ["r²SCAN+U+rVV10 single point, 13 runs (spin-polarised): from 10 s (22 atoms, 40 k-points) to 41 s (44 atoms, 20 k-points) on 16 vCPUs (Intel Xeon), summing to 4.0 min.", "UppASD, classical Heisenberg Monte Carlo temperature scan with the model's ground state (4 spins and 16 couplings per cell, supercells of some thousands of spins): 16 s on 16 vCPUs (AMD EPYC).", "Together these used 69 vCPU-minutes."]}}